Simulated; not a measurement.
{"property": "segregation of a dopant, solute or vacancy to a planar fault", "host": "Zr", "host_structure": "hcp", "fault": "I2 stacking fault on (0 0 0 1)", "guest": "Co on a site of Zr", "series": ["Guests on sites of Zr at the I2 stacking fault on (0 0 0 1) in hcp Zr"], "definition": "A segregation energy is that of the cell with the guest at a site, less that with it at the reference, 11.6 Å from the fault's middle. A negative one means that the fault binds the guest.", "method": "r²SCAN, with plane waves and PAW, in a fixed periodic cell of 120 sites, in which the faults lie 26 Å apart and the guest 11.2 Å from its images. The learned potential PET-MAD, which knows no charge, relaxed 12 starts, with the guest or its neighbours pushed off each site. r²SCAN relaxed every atom, from each ideal site and from a form off it, keeping each start's symmetry. The plane waves faded out smoothly about a cutoff of 510 eV, with Gaussian smearing of 0.2 eV, and energies are taken to zero width. It was relaxed on 3×3×1 k-points, and its energy is on 6×6×2. The DFT code's search for lower electronic states ran on each final structure, on the coarser mesh, and included magnetic ones. PBEsol and RPBE repeated the main sites as single points on r²SCAN's structures, at 390 and 390 eV. The structures were scaled by 0.986 for PBEsol and 1.007 for RPBE, which brings the pure host to that functional's own volume. There is no spin–orbit coupling, and no vibration or temperature. Neighbours are listed out to 3.89 Å, or to 1.22 times the nearest one's distance if that is more. As the guest left the centre of a far site, it was also pushed that way at each site where it had stayed at the centre, and the opposite way to its move at every site, and relaxed again.", "known_errors": "No segregation energy has been checked directly. The changes that they imply in an intrinsic fault's energy missed their check against four measured alloys of Cu and Ag, with 5 to 10% of solute: all fell, as measured, but the median error was 75% (8 mJ/m²), and the three of Cu fell too far. Wider or longer cells, or denser k-meshes, moved the energies of ten substitutional solutes in nonmagnetic elemental metals by 0.005 eV (5%) on average, and at most by 0.02. Larger cells weren't tried in compounds. A search with three times the starts and no symmetry changed one of 13 cases drawn at random, none of them an interstitial, by over 0.01 eV. That was Ni in TiN, by 0.06, which can leave its site in several directions. A metal's expansion is an estimate, corrected by the finer mesh's stress and a guessed stiffness, and can differ by 0.05 Å from its relaxed structure's.", "doubts": ["Some of these results are doubtful; see the notes after them."], "segregation_energy_on_the_site_nearest_the_fault's_middle_eV": {"r2SCAN": -0.065, "PBEsol": 0.117, "RPBE": 0.066}, "agreement": "The methods disagree on the sign. They span 0.182, or 220% of their mean size.", "lowest_site_near_the_fault": {"height_ang": -3.88, "segregation_energy_eV": {"r2SCAN": -0.15, "PBEsol": -0.134, "RPBE": -0.13}}, "sites": [{"height_ang": -1.29, "segregation_energy_eV": {"r2SCAN": -0.065, "PBEsol": 0.117, "RPBE": 0.066}, "r2SCAN": {"without_the_guest": {"stacking": "cubic", "neighbours_ang": "6 Zr at 3.195, 6 Zr at 3.245"}, "neighbours_ang": "3 Zr at 3.111, 2 Zr at 3.118, 1 Zr at 3.145, 2 Zr at 3.183, 4 Zr at 3.194", "move_off_the_site_ang": 0.01, "moment_muB": 1.98, "segregation_on_the_coarser_mesh_eV": -0.105}}, {"height_ang": -3.88, "segregation_energy_eV": {"r2SCAN": -0.15, "PBEsol": -0.134, "RPBE": -0.13}, "r2SCAN": {"without_the_guest": {"stacking": "hexagonal", "neighbours_ang": "6 Zr at 3.195, 6 Zr at 3.245"}, "neighbours_ang": "2 Zr at 2.816, 2 Zr at 2.947, 2 Zr at 2.982, 2 Zr at 3.286, 2 Zr at 3.439, 1 Zr at 3.586, 1 Zr at 3.591", "move_off_the_site_ang": 0.49, "moment_muB": 1.7, "segregation_on_the_coarser_mesh_eV": -0.183}}, {"height_ang": -9.04, "segregation_energy_eV": {"r2SCAN": 0.008}, "r2SCAN": {"without_the_guest": {"stacking": "hexagonal", "neighbours_ang": "6 Zr at 3.185, 6 Zr at 3.245"}, "neighbours_ang": "2 Zr at 2.813, 4 Zr at 2.972, 2 Zr at 3.262, 1 Zr at 3.419, 1 Zr at 3.431, 2 Zr at 3.579", "move_off_the_site_ang": 0.49, "moment_muB": 1.73, "segregation_on_the_coarser_mesh_eV": 0.004}}, {"height_ang": -11.62, "role": "the reference", "stands_at_eV": 0.0, "r2SCAN": {"without_the_guest": {"stacking": "hexagonal", "neighbours_ang": "6 Zr at 3.187, 6 Zr at 3.245"}, "neighbours_ang": "2 Zr at 2.803, 4 Zr at 2.976, 2 Zr at 3.257, 2 Zr at 3.433, 2 Zr at 3.596", "move_off_the_site_ang": 0.5, "moment_muB": 1.72}}], "change_in_the_fault's_energy_for_each_percent_of_those_sites_mJ_per_m2": {"about": "It's an estimate for dilute guests spread at random, with no segregation. One part sums the energies on the 4 atomic planes of Zr nearest the fault, and is uncertain by about 0.6, from the reference alone. The other is from the clean fault's energies in the DFT code under biaxial strains of ±2%, as each per cent changes the lattice by −0.162%, taken as alike along all axes.", "r2SCAN": -8.9, "its_parts": {"from_the_sites": -7.5, "from_the_lattice": -1.3}}, "relaxation_volume_at_the_reference_from_the_cell's_pressure_r2SCAN_ang3": -11.5, "clean_fault_r2SCAN": {"energy_mJ_per_m2": 286, "expansion_along_the_normal_ang": 0.04, "volume_for_each_site_ang3": 23.54}, "perfect_crystal_r2SCAN": {"space_group": "P6_3/mmc (194)", "unstrained_cell_to_which_the_indices_refer": {"a_ang": 3.245, "b_ang": 3.245, "c_ang": 5.155, "alpha": 90.0, "beta": 90.0, "gamma": 120.0}, "bulk_modulus_at_fixed_shape_and_sites_GPa": 95}, "structures_r2SCAN": {"about": "The atoms are those nearest the guest, in Å from it, with z along the fault's normal.", "cell_ang": [[9.734, -5.62, 0.0], [0.0, 11.24, 0.0], [-1.622, -0.937, 25.819]], "at_a_height_of_-1.29_ang": ["Co 0.000 0.000 0.000", "Zr 1.561 -0.904 -2.535", "Zr -0.002 1.804 -2.535", "Zr -1.564 -0.903 -2.534", "Zr 0.012 -1.829 2.526", "Zr -1.577 0.925 2.526", "Zr 1.609 0.929 2.537", "Zr 1.585 2.760 0.000", "Zr 3.183 -0.007 0.000", "Zr -1.602 -2.761 -0.002", "Zr -3.192 -0.007 -0.002", "Zr 1.599 -2.767 -0.002", "Zr -1.597 2.768 -0.002", "Zr 3.264 1.885 -2.597", "Zr -3.261 -1.883 2.601", "Zr -0.001 -3.771 -2.599", "Zr -3.266 1.885 -2.599", "Zr 3.286 -1.882 2.600", "Zr 0.013 3.787 2.600", "Zr 0.001 0.000 -5.119", "Zr -1.602 -0.925 5.144", "Zr 1.626 -0.927 5.146", "Zr 0.010 1.871 5.146", "Zr -1.615 -4.650 2.571", "Zr -4.834 0.926 2.571", "Zr 4.841 -0.938 -2.565", "Zr 1.608 4.661 -2.565", "Zr 3.232 -3.728 -2.566", "Zr -1.612 4.663 -2.566", "Zr 1.642 -4.650 2.574"], "at_the_reference": ["Co 0.000 0.000 0.000", "Zr 1.574 -2.318 -0.002", "Zr -1.576 -2.318 -0.003", "Zr 1.580 -0.399 2.488", "Zr -1.582 -0.400 2.488", "Zr -1.580 -0.398 -2.491", "Zr 1.580 -0.398 -2.491", "Zr 3.212 0.540 -0.003", "Zr -3.212 0.540 -0.003", "Zr -0.001 2.331 2.519", "Zr 0.000 2.331 -2.522", "Zr 1.624 3.207 -0.003", "Zr -1.627 3.209 -0.003", "Zr -0.002 -3.267 2.576", "Zr 0.000 -3.267 -2.578", "Zr 3.261 2.386 2.588", "Zr -3.263 2.386 2.587", "Zr 3.262 2.387 -2.590", "Zr -3.262 2.387 -2.590", "Zr -0.003 0.507 5.069", "Zr 0.001 0.511 -5.080", "Zr -0.001 -5.164 -0.003", "Zr -3.224 -3.234 -2.564", "Zr 3.222 -3.236 2.564", "Zr 3.223 -3.235 -2.565", "Zr -3.226 -3.235 2.562", "Zr 4.856 -2.296 -0.003", "Zr -4.859 -2.295 -0.003", "Zr -4.841 -0.422 2.571", "Zr 4.839 -0.421 -2.572"]}, "notes_on_the_results": {"doubts": ["The lowest form found isn't the same at every site, so a lower one may have been missed at some.", "The guest lies 0.5 Å off its site at the reference, and not every direction was tried at each site. "]}, "run_times": ["r²SCAN relaxation of the perfect crystal, in the DFT code (2 atoms): 15 s on 8 vCPUs (AMD EPYC).", "r²SCAN relaxation of a fault, with single points of it and of the perfect crystal, in the DFT code (10 atoms): 122 s on 16 vCPUs (AMD EPYC).", "a search of a guest's sites and forms on the learned potential PET-MAD (120 atoms): 73 s on 16 vCPUs (AMD EPYC).", "r²SCAN runs of the wide cell without a guest, in the DFT code, 2 runs (120 atoms): 219 to 317 s each on 16 vCPUs (AMD EPYC 9755).", "r²SCAN relaxation and single point of a guest at one site, in the DFT code, 12 runs (120 atoms): 81 to 362 s each on one H100.", "r²SCAN relaxation and single point of a guest at one site, in the DFT code (120 atoms): 1,260 s on 32 vCPUs (AMD EPYC).", "PBEsol search for the perfect crystal's volume, in the DFT code (2 atoms): 27 s on 8 vCPUs (Intel Xeon).", "PBEsol single points on r²SCAN's structures, in the DFT code, 2 runs (120 atoms): 40 to 41 s each on one H100.", "PBEsol single points on r²SCAN's structures, in the DFT code (120 atoms): 1,479 s on 16 vCPUs (Intel Xeon).", "RPBE search for the perfect crystal's volume, in the DFT code (2 atoms): 25 s on 8 vCPUs (Intel Xeon).", "RPBE single points on r²SCAN's structures, in the DFT code, 2 runs (120 atoms): 39 to 40 s each on one H100.", "RPBE single points on r²SCAN's structures, in the DFT code (120 atoms): 972 s on 16 vCPUs (Intel Xeon 6975P-C)."]}